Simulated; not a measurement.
{"formula": "RbBiTe2", "space_group": "R-3m", "property": "band gap", "method": {"name": "HSE06, without phonons or spin–orbit coupling, but for the values that name the coupling", "program": "dft", "known_error": "In our tests on 56 compounds of Tl, Pb or Bi, HSE06 without spin–orbit coupling missed the measured gap by 0.5 eV on average, and was usually too wide."}, "notes": ["HSE06's band edges were sought on its k-mesh, at points where the ground state's bands lie at or near their edges, and where its own levels pointed to a narrower gap. So a place that symmetry doesn't fix is usually taken from those bands, and is only rough.", "The change that spin–orbit coupling makes to the gap is from HSE06 made self-consistent with it.", "The gap with the coupling is the one to compare with measurement.", "In our tests on 16 gaps under 4 eV, HSE06 with the coupling was 0.2 eV narrower than measured on average, and it can be 1 eV narrower in an ionic crystal.", "Coordinates of k are in the reciprocal axes of the conventional cell."], "values": {"band_gap_eV": 1.6, "gap_type": "indirect", "valence_top_at": "near k = (0.09, 0.11, 0.11)", "conduction_bottom_at": "zone-boundary point k = (0, 0, 1.5)", "least_direct_gap_eV": 1.86, "least_direct_gap_at": "zone-boundary point k = (0, 0, 1.5)", "band_gap_with_spin_orbit_eV": 0.81, "least_direct_gap_with_spin_orbit_eV": 0.93}, "structure": {"cell": {"a": 4.558, "c": 25.507}, "sites": [["Rb", "3a", 0, 0, 0], ["Bi", "3b", 0, 0, 0.5], ["Te", "6c", 0, 0, 0.2352]], "relaxed_in": "r²SCAN+rVV10", "starting_structure": "a calculated one, made by putting other elements into a structure from the Materials Project or the Crystallography Open Database and relaxing it with the learned potential PET-OMat"}, "ground_state": {"method": "r²SCAN+rVV10", "program": "dft", "energy_above_hull_meV_per_atom": 0, "band_gap_eV": 1.38, "band_gap_with_spin_orbit_eV": 0.68, "magnetic_order": "none"}, "run_times": {"this_property": ["HSE06 single point with band energies, 2 runs (4 atoms): 7 s (32 k-points, bands at 2 k-points) and 12 s (108 k-points, bands at 3 k-points) on 16 vCPUs (AMD EPYC).", "HSE06+SOC single point with band energies (4 atoms, 32 k-points, bands at 2 k-points): 44 s on 16 vCPUs (AMD EPYC).", "Together these used 17 vCPU-minutes."]}}